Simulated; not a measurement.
{"formula": "VPd14Zn", "space_group": "P4/mmm", "property": "plasma frequency and Fermi velocity", "method": {"name": "r²SCAN", "program": "The DFT code and BoltzTraP2 26.3.1", "known_error": "In our tests on 28 metals, its plasma frequencies missed the measured ones by 13% in the median and were mostly too high, most of all in the magnets Fe and FeSn, at 1.7 and 2.6 times the measured."}, "notes": ["BoltzTraP2 interpolated the bands from 10200 irreducible k-points. The sums over the Fermi surface are at 300 K, without spin–orbit coupling. The plasma frequency is Drude's, unscreened. All electrons are taken to have one mean free path λ, which isn't calculated. Correlations that make electrons heavier are left out.", "These are the figures of the magnetic order that is given, and can change much with that order.", "The remaining notes are on the crystal's structure and ground state.", "r²SCAN can give a metal moments that are too large, or that the real one lacks, and can choose the wrong order."], "values": {"plasma_frequency_eV": 4.01, "rms_fermi_velocity_1e5_m_per_s": 2.95, "resistivity_times_mean_free_path_1e-16_ohm_m2": 11.2, "lowest_plasma_frequency_eV": 3.57, "highest_plasma_frequency_eV": 4.21, "resistivity_times_mean_free_path_along_best_axis_1e-16_ohm_m2": 10.2, "resistivity_times_mean_free_path_along_worst_axis_1e-16_ohm_m2": 13.9, "spin_polarisation_of_current_percent": -13}, "structure": {"cell": {"a": 5.511, "c": 7.75}, "sites": [["V", "1a", 0, 0, 0], ["Pd", "1b", 0, 0, 0.5], ["Pd", "1d", 0.5, 0.5, 0.5], ["Pd", "2e", 0, 0.5, 0.5], ["Pd", "2f", 0, 0.5, 0], ["Pd", "8r", 0.2484, 0.2484, 0.2426], ["Zn", "1c", 0.5, 0.5, 0]], "relaxed_in": "r²SCAN", "starting_structure": "a calculated one from the Alexandria database"}, "ground_state": {"method": "r²SCAN", "program": "dft", "energy_above_hull_meV_per_atom": 18, "magnetic_order": "ferromagnetic"}, "notes_on_the_results": {"notes": ["The plasma frequency is 4.21 eV in the ab plane and 3.57 along c, with a root mean square of 4.01.", "The resistivity times λ is 10.2 × 10⁻¹⁶ Ω m² in the ab plane and 13.9 along c, with a harmonic mean of 11.2.", "The mean plasma frequency is 2.64 eV for the majority spin and 3.02 eV for the minority spin, which add in squares. In these sums the two spins have 0.68 and 0.35 states per eV and atom, with root-mean-square velocities of 2.40 and 3.81 × 10⁵ m/s. With one relaxation time, the current's spin polarisation is 13%, in favour of the minority spin."]}, "run_times": {"this_property": ["r²SCAN single point with band energies, 77 runs (16 atoms, 1,152 k-points, spin-polarised): from 39 s (bands at 40 k-points) to 5.4 min (bands at 160 k-points) on 16 vCPUs, summing to 2.0 h.", "BoltzTraP2, band interpolation and Boltzmann transport, 5 runs (16 atoms): from 5 s (33 bands, 40 irreducible k-points) to 30 s (33 bands, 1,443 irreducible k-points) on 4 vCPUs (AMD EPYC), summing to 68 s.", "BoltzTraP2, band interpolation and Boltzmann transport, 2 runs (16 atoms): 90 s (32 bands, 3,825 irreducible k-points) and 10 min (33 bands, 10,200 irreducible k-points) on 32 vCPUs (AMD EPYC).", "Together these used 38 vCPU-hours."]}}